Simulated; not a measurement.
{"formula": "Rh6B3As", "space_group": "P2_1/m", "property": "band gap", "method": {"name": "HSE06, without phonons or spin–orbit coupling", "program": "dft", "known_error": "In our tests HSE06 closed several narrow gaps, of up to 0.3 eV, and an optical one of 0.75 eV. A zero can also be false where the real crystal has a lower symmetry."}, "values": {"band_gap_eV": 0.0}, "structure": {"cell": {"a": 8.673, "b": 3.289, "c": 9.072, "beta": 108.83}, "sites": [["Rh", "2e", 0.0538, 0.25, 0.3976], ["Rh", "2e", 0.105, 0.25, 0.9494], ["Rh", "2e", 0.2704, 0.25, 0.7028], ["Rh", "2e", 0.4448, 0.25, 0.1418], ["Rh", "2e", 0.5948, 0.25, 0.4568], ["Rh", "2e", 0.7828, 0.25, 0.7539], ["B", "2e", 0.0661, 0.25, 0.1691], ["B", "2e", 0.5197, 0.25, 0.6789], ["B", "2e", 0.8368, 0.25, 0.4619], ["As", "2e", 0.7009, 0.25, 0.0801]], "relaxed_in": "r²SCAN", "starting_structure": "a calculated one from the Alexandria database"}, "ground_state": {"method": "r²SCAN", "program": "dft", "energy_above_hull_meV_per_atom": 73, "band_gap_eV": 0.0, "magnetic_order": "none"}, "run_times": {"this_property": ["HSE06 single point with band energies (20 atoms, 70 k-points, bands at 18 k-points): 1.7 min on 16 vCPUs (Intel Xeon)."]}}